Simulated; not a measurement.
{"what": "The passage of one Y atom through monolayer 1H-TaS₂ with no defect.", "series": ["Metals through monolayer 1H-TaS₂ with no defect (the metal changes)", "Y through openings in monolayer 1H-TaS₂ (the opening changes)", "Y through sheets with no defect (the sheet changes)"], "method": "Plane-wave PAW DFT in our DFT code, with a smooth cutoff about 330 eV, Gaussian smearing of 0.1 eV, a dipole correction and a search for lower electronic states at each minimum and top. Structures, and every value that names no other method, are from rev-vdW-DF2 on a shifted 2×2 k-mesh, at its own lattice constant. The values of r²SCAN+rVV10, RPBE are single points at those structures, and not their own minima or saddles. RPBE has no dispersion. In our tests r²SCAN+rVV10 made cells of this sheet magnetic with no guest, which is probably false and makes that method's values noisy. Each value under energies includes the change that rev-vdW-DF2 gave on a shifted 4×4 k-mesh. The periodic cell is neutral, with one guest, and the sheet free-standing, with no substrate, metal film or field. Energies are static, with no zero-point or thermal terms, and with collinear spin and no spin–orbit coupling.", "search": "The learned potential PET-MAD-S 1.6 proposed the structures: it dropped the atom on up to ten spots of each face (or of one, where they're alike) and put it at 16 random places in the sheet, all within 2.5 Å of the cell's middle, and relaxed 12 ways through, of which 3 had their minima relaxed in DFT. The minima and tops given here were then relaxed in rev-vdW-DF2, with every atom free and the cell fixed, the tops by a climbing elastic band. The atom was also dropped on any of the usual sites that those lacked in rev-vdW-DF2 itself. The path is the lowest over all those hops, which may be joined through copies by symmetry. Hops that looked far lower than the highest weren't climbed. No path was tried on which the atom stays behind in place of one of the sheet's, so a lower route may exist.", "lab_check": "The barriers are unchecked, as we found no measured one for a metal's passage through a known opening. Against related measurements, mostly on supported sheets or bulk crystals, r²SCAN+rVV10 missed two of our marks. Taking a top under the free atom's energy plus 0.3 eV as passable, it gave 4 of 5 reported outcomes (3 of them inferred with DFT's help), but not the only one that was blocked, Au at bilayer silica. For K on graphene it gave a binding 46% (0.46 eV) stronger, and a height just over 7% lower, than those on graphite, against marks of 25% and 7%. It met our marks on 6 bond lengths in graphene's holes (1.2% off on average; 4 are EXAFS fits of N-doped carbon powders) and on adatoms' sites and magnetism (5 of 6 right, but not Co's site).", "known_errors": "The search can miss a lower path or minimum. A second one, with other random starts and twice the effort, moved 5 of 58 random cases' barriers by over 0.1 eV: one down by 0.4 eV (53%), and four up by 8 to 14%. Another learned potential led DFT to a barrier over 0.1 eV lower in 2 of 27 (by 4 to 5%), and to such a deeper minimum in 1 of 28 (by 7% of its binding). Cells about twice as large moved 10 barriers by 0.05 eV on average (1.5% of their mean, but 45% of the smallest), and their binding energies by up to 7%, though the cases that depend most on the k-mesh weren't among them. In 4 cases VASP, on the same structures, differed by up to 0.02 eV in the barrier (at most 8%) and up to 0.13 eV in the binding energy (29% of that one).", "definitions": "A minimum counts if the guest has pulled none of the sheet's atoms from its place, or else only where no other was found. A landing is the lowest such one that an atom dropped from that side relaxed into, which can lie within the sheet, or at which the proposed paths stopped at over 2.1 Å from the middle on that side, if the way from there has the same top. A barrier is the path's top over that landing, so it leaves out the energy to get away again afterwards. The binding energy is the free atom's and the empty sheet's, less that of the deepest minimum that counts, which needn't lie on the path. A height is over the sheet's middle plane, as that lies about the atom. The solid metal is hcp Y.", "empty_sheet": {"cell": "Ta16S32", "unstrained_lattice_constant_A": 3.325, "faces_are_alike": true, "widest_straight_channel_radius_to_the_nuclei_A": 1.92, "cell_moment_muB": {"rev-vdW-DF2": 0.0, "r²SCAN+rVV10": 0.02, "RPBE": 0.05}, "work_function_of_the_upper_face_eV": 6.12}, "free_atom_moment_muB": {"rev-vdW-DF2": 1.0, "r²SCAN+rVV10": 1.0, "RPBE": 1.0}, "energies": {"barrier_from_above_eV": {"rev-vdW-DF2": 3.97, "r²SCAN+rVV10": 4.09, "RPBE": 3.95}, "binding_energy_eV": {"rev-vdW-DF2": 6.66, "r²SCAN+rVV10": 6.52, "RPBE": 5.87}, "top_over_the_free_atom_eV": {"rev-vdW-DF2": -2.69, "r²SCAN+rVV10": -2.43, "RPBE": -1.92}, "deepest_minimum_over_the_solid_metal_eV": {"rev-vdW-DF2": -2.43}, "top_over_the_solid_metal_eV": {"rev-vdW-DF2": 1.54}}, "agreement": {"barrier_from_above": "The 3 functionals span 0.14 eV (4% of rev-vdW-DF2's value), and agree on the sign.", "binding_energy": "The 3 functionals span 0.79 eV (12% of rev-vdW-DF2's value), and agree on the sign.", "top_over_the_free_atom": "The 3 functionals span 0.77 eV (29% of rev-vdW-DF2's value), and agree on the sign."}, "rates": {"about": "log₁₀ of the passages a second of an atom at the upper landing, by Arrhenius's law with an assumed, and not calculated, attempt frequency of 10¹³ per second. It leaves out getting away on the far side, and the atom's leaving by easier ways.", "at_100_C": {"rev-vdW-DF2": -40.6, "r²SCAN+rVV10": -42.2, "RPBE": -40.3, "spread_in_decades": 1.9}, "at_400_C": {"rev-vdW-DF2": -16.7, "r²SCAN+rVV10": -17.6, "RPBE": -16.6, "spread_in_decades": 1.0}}, "landing_from_above": {"height_A": 2.89, "nearest_neighbours_A": {"S": [2.46, 2.46, 2.47], "Ta": [3.49, 3.49, 3.49]}, "guest_hirshfeld_moment_muB": 0.0, "guest_bader_charge_e": 1.76, "largest_move_of_a_sheet_atom_A": 0.16, "cell_moment_muB": {"rev-vdW-DF2": 0.0, "r²SCAN+rVV10": 0.6, "RPBE": 0.0}, "work_function_of_the_upper_face_eV": 4.53}, "top_of_the_path": {"height_A": -0.27, "nearest_neighbours_A": {"S": [2.56, 2.58, 2.59, 2.6, 2.63], "Ta": [3.18, 3.23, 3.3, 3.42, 3.61]}, "guest_hirshfeld_moment_muB": 0.0, "guest_bader_charge_e": 1.75, "sheet_bonds_opened": ["S–Ta from 2.48 to 3.57 Å", "S–Ta from 2.48 to 4.78 Å", "S–Ta from 2.48 to 4.58 Å", "S–Ta from 2.48 to 4.42 Å", "S–Ta from 2.48 to 5.52 Å"], "sheet_bonds_made": ["S–Ta from 5.31 to 2.56 Å", "S–Ta from 4.15 to 2.45 Å"], "largest_move_of_a_sheet_atom_A": 2.78, "cell_moment_muB": {"rev-vdW-DF2": 0.0, "r²SCAN+rVV10": 1.42, "RPBE": 0.0}, "work_function_of_the_upper_face_eV": 5.66, "energy_of_bending_the_sheet_alone_eV": 6.27}, "path": {"about": "From above to below, in rev-vdW-DF2, without the finer mesh. Energies count from the landing from above, and the images' include the smearing's entropy.", "steps": [{"minimum_eV": 0.0, "height_A": 2.89, "nearest_neighbours_A": {"S": [2.46, 2.46, 2.47], "Ta": [3.49, 3.49, 3.49]}}, {"hop": "climbed", "top_eV": 3.98, "images_height_A": [2.89, 3.14, 2.87, 2.45, 2.65, 2.72, 2.58, 1.63, 0.57], "images_eV": [0.03, 0.43, 0.44, 1.89, 3.28, 3.7, 3.99, 3.86, 3.55], "images_cell_moment_muB": [0, 0, 0, 0, 0, 0, 0, 0, 0]}, {"minimum_eV": 3.55, "height_A": 0.57, "nearest_neighbours_A": {"S": [2.52, 2.58, 2.68, 2.75, 2.78, 2.83], "Ta": [3.2, 3.28, 3.4, 3.59, 3.66]}}, {"hop": "climbed", "top_eV": 4.04, "images_height_A": [0.57, 0.2, -0.27, -0.75, -1.2, -1.39], "images_eV": [3.55, 3.74, 4.03, 3.69, 3.49, 3.42], "images_cell_moment_muB": [0, 0, 0, 0, 0, 0]}, {"minimum_eV": 3.43, "height_A": -1.39, "nearest_neighbours_A": {"S": [2.48, 2.51, 2.56, 2.77, 2.97], "Ta": [3.18, 3.26, 3.3, 3.63, 3.74]}}, {"hop": "climbed", "top_eV": 3.47, "images_height_A": [-1.39, -1.66, -2.18, -2.21, -2.54, -3.09, -3.14, -3.03, -2.89], "images_eV": [3.42, 3.47, 3.37, 3.04, 2.13, 1.17, 0.44, 0.62, 0.03], "images_cell_moment_muB": [0, 0, 0, 0, 0, 0, 0, 0, 0], "its_dips_relaxed": [{"minimum_eV": 0.42, "height_A": -3.14, "nearest_neighbours_A": {"S": [2.52, 2.52, 2.53], "Ta": [3.17]}}]}, {"minimum_eV": 0.0, "height_A": -2.89, "nearest_neighbours_A": {"S": [2.46, 2.46, 2.47], "Ta": [3.49, 3.49, 3.49]}}], "higher_paths_tops_eV": [4.67, 4.8]}, "structures": {"about": "Cartesian positions in Å, from rev-vdW-DF2, of the guest and of 24 of the sheet's atoms about its way.", "cell": [[13.302, 0.0, 0.0], [-6.651, 11.52, 0.0], [0.0, 0.0, 17.0]], "empty": ["Ta 0.00 1.92 0.00", "S 1.66 0.96 1.57", "S 1.66 0.96 -1.57", "S 0.00 3.84 1.57", "S 0.00 3.84 -1.57", "Ta 1.66 -0.96 0.00", "S 3.32 -1.92 1.56", "S 3.32 -1.92 -1.56", "Ta 3.31 1.92 0.00", "S -4.99 0.96 1.57", "S -4.99 0.96 -1.57", "Ta -3.32 -3.83 0.00", "S -1.67 -4.80 1.57", "S -1.67 -4.80 -1.56", "Ta -4.98 -0.96 0.00", "S -3.33 -1.92 1.57", "S -3.33 -1.92 -1.57", "Ta -3.33 1.92 0.00", "S -1.66 0.96 1.57", "S -1.66 0.96 -1.57", "Ta -0.01 -3.83 0.00", "Ta -1.67 -0.96 0.00", "S 0.00 -1.92 1.57", "S 0.00 -1.92 -1.57"], "landing_from_above": ["Y -0.01 -0.01 2.93", "Ta 0.01 1.95 0.04", "S 1.80 1.04 1.61", "S 1.65 0.95 -1.51", "S -0.01 3.86 1.61", "S 0.00 3.83 -1.55", "Ta 1.69 -0.97 0.04", "S 3.34 -1.94 1.61", "S 3.31 -1.92 -1.55", "Ta 3.35 1.94 -0.04", "S -5.02 0.98 1.55", "S -5.00 0.94 -1.60", "Ta -3.29 -3.83 0.01", "S -1.66 -4.84 1.55", "S -1.68 -4.80 -1.60", "Ta -4.96 -0.94 0.01", "S -3.35 -1.93 1.61", "S -3.32 -1.92 -1.55", "Ta -3.39 1.94 -0.05", "S -1.79 1.04 1.59", "S -1.65 0.96 -1.49", "Ta -0.01 -3.91 -0.05", "Ta -1.70 -0.98 0.03", "S 0.00 -2.07 1.59", "S 0.01 -1.91 -1.49"], "top_of_the_path": ["Y -1.22 -0.82 -0.13", "Ta 0.20 2.15 -0.36", "S 1.52 0.93 1.32", "S 1.72 0.91 -1.79", "S 0.02 3.73 1.47", "S 0.13 4.06 -1.76", "Ta 1.95 -1.00 -0.16", "S 3.51 -1.91 1.49", "S 3.50 -1.98 -1.72", "Ta 3.35 1.93 -0.16", "S -5.16 1.07 1.30", "S -4.94 1.32 -1.97", "Ta -3.30 -4.03 0.60", "S -1.35 -4.91 1.73", "S -1.70 -4.61 -1.32", "Ta -5.46 -0.58 -0.76", "S -3.22 -2.79 2.84", "S -3.49 -1.93 -0.64", "Ta -3.40 2.06 -0.11", "S -2.24 0.67 1.79", "S -1.64 1.22 -1.66", "Ta 0.24 -3.91 0.01", "Ta -3.95 -1.04 1.59", "S 0.35 -2.04 1.54", "S 0.34 -2.09 -1.72"]}, "run_times": ["relaxation with rev-vdW-DF2 in our DFT code (3 atoms): 9 s on 8 vCPUs (AMD EPYC).", "starting structures, relaxed by the learned potential PET-MAD-S 1.6 (48 atoms): 29 s on 4 vCPUs (AMD EPYC).", "rev-vdW-DF2 relaxations in our DFT code, with searches for lower electronic states, 11 runs (48 to 49 atoms): 63 to 354 s each on 16 vCPUs (AMD EPYC).", "a search for resting places and paths, by the learned potential PET-MAD-S 1.6 (49 atoms): 841 s on 8 vCPUs (Intel Xeon).", "rev-vdW-DF2 climbing elastic band in our DFT code, with a search for lower electronic states at its top, 6 runs (49 atoms): 324 to 691 s each on 16 vCPUs (AMD EPYC).", "single points in our DFT code, with searches for lower electronic states, by rev-vdW-DF2, r²SCAN+rVV10, RPBE, 4 runs (1 to 49 atoms): 60 to 1,253 s each on 16 vCPUs (AMD EPYC).", "single points in our DFT code, with searches for lower electronic states, by rev-vdW-DF2 (48 atoms): 158 s on 16 vCPUs (AMD EPYC).", "rev-vdW-DF2 relaxation of the solid metal in our DFT code (2 atoms): 22 s on 8 vCPUs (AMD EPYC)."]}